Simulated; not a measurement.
{"formula": "BiTaO4", "space_group": "Pnna", "property": "vacancy", "of": {"defect": "O vacancy", "site": ["O", "8e", 0.0848, 0.0977, 0.9123], "charge": 0}, "method": {"name": "r²SCAN supercell, relaxed in a fixed cell", "program": "dft", "known_error": "In 25 pure metals the vacancy's energy was 0.3 eV from the measured one on average and up to 1.1 eV off, and O's in twelve oxides 0.8 eV and up to 1.9; no alloy or metallic compound was checked, and of magnetic compounds only two oxides, whose O vacancies were 0.3 and 0.9 eV too high."}, "notes": ["It is in a supercell of 96 atoms that repeats every 11.3 Å.", "In the compound the chemical potential of O is at most its element's, and wherever it is lower, the vacancy costs less by as much.", "Only the neutral defect was calculated, though in a crystal with a gap a charged one may cost less.", "An element's sites are numbered in the order in which the structure lists them.", "The values leave out spin–orbit coupling.", "The remaining notes are on the crystal's structure and ground state.", "With spin–orbit coupling a gap in r²SCAN is usually too narrow, so it needn't be nearer the real one than the gap without."], "values": {"formation_energy_with_its_atom_put_in_its_element_eV": 4.39, "the_same_with_no_atom_moved_eV": 5.12, "element_as": "O₂ molecules", "change_of_net_moment_muB": 0.0}, "structure": {"cell": {"a": 5.66, "b": 11.8, "c": 4.984}, "sites": [["Bi", "4c", 0.25, 0, 0.2209], ["Ta", "4d", 0.6363, 0.25, 0.25], ["O", "8e", 0.0848, 0.0977, 0.9123], ["O", "8e", 0.1435, 0.6959, 0.0059]], "relaxed_in": "r²SCAN", "starting_structure": "a measured one from the Crystallography Open Database"}, "ground_state": {"method": "r²SCAN", "program": "dft", "energy_above_hull_meV_per_atom": 0, "magnetic_order": "none"}, "notes_on_the_results": {"notes": ["Of the sites that DFT relaxed, the cheapest is O1.", "Relaxing moves the nearest atoms: 1 Ta by 0.16 Å outwards; 2 Bi by 0.06 to 0.44 Å inwards.", "The crystal's gap in r²SCAN is 3.54 eV, and the vacancy leaves 2.0 electrons in it, about 1.5 eV above the valence band.", "A learned potential (PET-OMat) gave DFT its first guesses. It also pushed the atoms around this vacancy to look for other minima, and the lowest that it reached in that way led DFT to the same energy as another starting structure. From the undistorted crystal, DFT reached the same energy. Also relaxed: O2 from the undistorted crystal, 1.39 eV higher (its largest move is Bi's 1.00 Å, its shortest new contact is Bi–O at 2.74 Å and its highest filled level lies about 1.9 eV above the valence band); O2 from its first guess, 1.72 eV higher (its largest move is Bi's 0.73 Å, its shortest new contact is Bi–O at 3.11 Å and its highest filled level lies about 2.5 eV above the valence band).", "The remaining notes are on the crystal's structure and ground state.", "Without spin–orbit coupling, a wide gap in r²SCAN of an oxide of Bi is typically within about 10% of the measured edge of absorption."]}, "run_times": {"this_property": ["The learned potential PET-OMat, relaxations of a supercell with a vacancy (95 atoms, 2 defect positions): 2.1 min on 16 vCPUs (Intel Xeon).", "r²SCAN relaxation in a fixed cell, 6 runs (6 k-points): from 4.1 min (96 atoms, 4 steps) to 16 min (95 atoms, 20 steps) on 16 vCPUs (AMD EPYC), summing to 65 min.", "r²SCAN single point, 13 runs (95 atoms): from 37 s (6 k-points) to 4.8 min (6 k-points, spin-polarised) on 16 vCPUs (AMD EPYC), summing to 37 min.", "r²SCAN single point, 2 runs (24 atoms): 6 s (24 k-points) and 11 s (108 k-points) on 4 vCPUs (AMD EPYC).", "Together these used 28 vCPU-hours.", "Its runs, timed or not, include those on the perfect crystal, but not any shared ones behind its element's energy."]}}